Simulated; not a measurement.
{"formula": "CaGa4", "space_group": "I4/mmm", "property": "surface energy and work function", "of": {"face": "(1 0 1)", "termination": "half a plane of Ca, with Ga at 1.00 Å beneath it as cut"}, "method": {"name": "r²SCAN on a slab", "program": "dft", "known_error": "In our r²SCAN tests, work functions were 0.2 eV too low on average and up to 0.7 (37 faces of 16 crystals), and five elements' mean surface energies within 21% of measurement; compounds' are untested."}, "notes": ["The surface stress is rough: in our test on one face of a metal, it went from 0.8 to 1.9 N/m with the mesh and the thickness.", "The cut leaves half of one plane on each side, and a face that ends in a whole plane can have very different values.", "The cut breaks 32.3 Ca–Ga (3.29 to 3.42 Å) and 16.1 Ga–Ga (2.59 to 3.06 Å) bonds per nm², for the two new faces together.", "The slab is bare and stoichiometric. A learned potential (PET-OMat) chose its cut and starting positions, from which r²SCAN relaxed it. A reconstruction may have been missed, and no other thickness was tried."], "structure": {"cell": {"a": 4.321, "c": 10.627}, "sites": [["Ca", "2a", 0, 0, 0], ["Ga", "4d", 0, 0.5, 0.25], ["Ga", "4e", 0, 0, 0.385]], "relaxed_in": "r²SCAN", "starting_structure": "a calculated one from the Materials Project", "slab": {"atoms": 40, "thickness_A": 16.0, "surface_cell": {"a": 4.32, "b": 11.47, "gamma": 90.0}}}, "values": {"surface_energy_J_per_m2": 0.73, "work_function_eV": 3.28, "tensile_surface_stress_averaged_over_directions_N_per_m": 1.0, "outer_atoms_move_out_from_slab_middle_A": {"Ca": -0.5}}, "ground_state": {"method": "r²SCAN", "program": "dft", "energy_above_hull_meV_per_atom": 0, "magnetic_order": "none"}, "notes_on_the_results": {"notes": ["Another cut of this face gives 0.8 J/m², as the mean of its two sides."]}, "run_times": {"this_property": ["The learned potential PET-OMat, first guess at the structure, which DFT may not use (5 atoms): 7 s on 4 vCPUs (AMD EPYC).", "The learned potential PET-OMat, screening and relaxations of candidate slabs, 3 runs (at most 112 atoms): from 41 s (1 face) to 2.9 min (12 faces) on 16 vCPUs (Intel Xeon), summing to 4.8 min.", "r²SCAN relaxation in a fixed cell, 5 runs (cell with vacuum): from 40 s (30 atoms, 36 k-points, 5 steps) to 63 s (40 atoms, 36 k-points, 5 steps) on 16 vCPUs (AMD EPYC), summing to 4.2 min.", "r²SCAN single point, 7 runs: from 10 s (10 atoms, 1,105 k-points) to 55 s (40 atoms, 65 k-points, cell with vacuum) on 16 vCPUs (AMD EPYC), summing to 4.1 min.", "r²SCAN single point, 3 runs (5 atoms): from 17 s (13×13×13 k-mesh) to 60 s (2,025 k-points) on 4 vCPUs (AMD EPYC), summing to 2.1 min.", "Together these used 3.6 vCPU-hours.", "These runs were for 5 cuts of its faces together."]}}